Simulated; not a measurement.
{"formula": "K2PbUSe4", "space_group": "P2/m", "property": "magnetic ground state among collinear orders", "method": {"name": "r²SCAN+rVV10", "program": "dft", "known_error": "On compounds of Ce, Yb and the actinides in our tests, it told rightly whether a magnet has a net moment or is an antiferromagnet in 29 of 41, and gave moments to 30 of 43 that have no magnetic order. Its competing phases and elements may have used any of our builds. Put on one zero, their energies agreed within 0.13 meV per atom in nine of ten, but about one magnetic run in fifty ended in another state."}, "notes": ["The moments are spins alone, and a site's is that within a sphere whose radius is about 0.4 of its atom's shortest bond.", "A label such as Se1 counts that element's sites, in the structure's order.", "The values with spin–orbit coupling rest on a further run, with no atom moved and the spins started along c. All the others leave it out. A small change in an actinide's spin doesn't show that the coupling matters little.", "A partly filled 5f shell has several states in r²SCAN, and a calculation can end in one that is up to 0.1 eV per atom above the lowest, with another gap and another ranking of the magnetic orders.", "The moments on uranium are the spins alone, without the orbital moment, which opposes the spin and is usually as large or larger. The real moments on uranium, and their order, may be quite different, or they may vanish.", "r²SCAN puts the filled 5f levels of uranium too high and the empty ones too low, so the real gap may be much wider than r²SCAN's.", "With spin–orbit coupling a gap in r²SCAN+rVV10 is usually too narrow, so it needn't be nearer the real one than the gap without."], "caution": "Some of these results are doubtful; see the notes after them.", "values": {"magnetic_order": "antiferromagnetic", "kind_of_order_is_decided_in_this_method": false, "net_moment_μB_per_formula_unit": 0.0, "site_moments_μB": {"U": [2.01, -2.01], "Se1": [0.05, -0.05], "Se2": [0.04, -0.04]}, "with_spin_orbit": {"sizes_of_spin_moments_μB": {"U": 1.89}}, "without_it_on_the_same_k_points": {"sizes_of_spin_moments_μB": {"U": 2.01}}, "list_of_orders": [{"order": "the ground state's order (spins opposed in none of the U–U pairs at 4.32 Å, all at 7.54 Å and none at 7.86 Å)", "energy_meV_per_magnetic_atom": -0.5}, {"order": "spins opposed in none of the U–U pairs at 4.32 Å, all at 7.54 Å and all at 7.86 Å", "energy_meV_per_magnetic_atom": -0.5}, {"order": "spins opposed in none of the U–U pairs at 4.32 Å, none at 7.54 Å and all at 7.86 Å", "energy_meV_per_magnetic_atom": 0.0}, {"order": "parallel spins", "energy_meV_per_magnetic_atom": 0}, {"order": "spins opposed in all of the U–U pairs at 4.32 Å, none at 7.54 Å and all at 7.86 Å", "energy_meV_per_magnetic_atom": 9.8}]}, "structure": {"cell": {"a": 7.539, "b": 4.321, "c": 7.859, "beta": 107.97}, "sites": [["K", "1a", 0, 0, 0], ["K", "1e", 0.5, 0.5, 0], ["Pb", "1f", 0, 0.5, 0.5], ["U", "1g", 0.5, 0, 0.5], ["Se", "2m", 0.2628, 0, 0.7131], ["Se", "2n", 0.2796, 0.5, 0.2906]], "relaxed_in": "r²SCAN+rVV10", "starting_structure": "a calculated one from the Alexandria database"}, "ground_state": {"method": "r²SCAN+rVV10", "program": "dft", "energy_above_hull_meV_per_atom": 0}, "notes_on_the_results": {"notes": ["By their coarse meshes of k-points, the list's energies can be several meV off.", "The magnetic order is undecided, since the lowest states are too close to rank with confidence. One of them has a net moment of 2.0 μB per formula unit, and the values are for another. Spins are parallel out to 4.32 Å, and opposed in all of the U–U pairs at 7.54 Å and in none at 7.86 Å. The spins form alternating (100) layers, 7.2 Å apart.", "This is the lowest state found from ten collinear starts. The list's distances and energies, per U, are from rougher runs with fewer k-points, on the structure relaxed from parallel spins. With the full k-points, and relaxed only where that promised a gain, this state lies 0.6 meV per U below parallel spins. Relaxing this order promised next to no gain, so its structure is the one to which the parallel start relaxed. In the rougher runs, an opposed order at −0.5 meV per U has a gap in r²SCAN+rVV10 that is 0.06 eV wider than parallel spins'. The list leaves out further states, from +4.9 up."]}}